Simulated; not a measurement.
{"formula": "LiCl", "space_group": "P6_3mc", "property": "piezoelectric response", "method": {"name": "r²SCAN, from the Berry phases and stresses of strained cells, the Born charges and the vibrations at Γ, at 0 K", "program": "dft", "known_error": "In our tests of r²SCAN on three crystals like wurtzite, d₃₃ was 2 to 20% from the measured one, and a soft crystal's coefficients, or those whose electrons' and atoms' parts largely cancel, can be much further off."}, "notes": ["The coefficients are the independent ones of one domain, in Voigt's notation, with x along a and y in the plane of a and b. e is for a held strain, and d for a free crystal. Both change sign in the inverted crystal.", "The remaining notes are on the crystal's structure and ground state.", "The gap of a halide in r²SCAN is typically 25 to 35% too narrow, by our tests."], "values": {"largest_longitudinal_e_C_per_m2": 0.38, "largest_longitudinal_d_pC_per_N": 18.3, "largest_shear_d_pC_per_N": 24.0, "size_of_hydrostatic_d_pC_per_N": 0.8, "largest_longitudinal_g_mV_m_per_N": 356, "largest_thickness_coupling_k2_percent": 8.3, "largest_shear_thickness_coupling_k2_percent": 12.6, "largest_clamped_film_e31f_C_per_m2": 0.36, "largest_harvesting_figure_GPa": 2.9, "e_C_per_m2": {"e15": -0.13, "e31": -0.18, "e33": 0.38}, "d_pC_per_N": {"d15": -14.6, "d31": -8.8, "d33": 18.3}, "elastic_constants_GPa": {"C11": 38.9, "C12": 21.5, "C13": 19.2, "C33": 39.3, "C44": 9.2}}, "structure": {"cell": {"a": 3.895, "c": 6.227}, "sites": [["Li", "2b", "1/3", "2/3", 0], ["Cl", "2b", "1/3", "2/3", 0.3811]], "relaxed_in": "r²SCAN", "starting_structure": "a calculated one from the Materials Cloud three-dimensional crystals database, as copied in the data set Massive Atomic Diversity"}, "ground_state": {"method": "r²SCAN", "program": "dft", "energy_above_hull_meV_per_atom": 0, "magnetic_order": "none"}, "notes_on_the_results": {"notes": ["The longitudinal e is largest in size along c, at +0.38 C/m². Of that, −0.19 comes from the electrons with the atoms held, and +0.57 from the atoms' shifts, which follow the vibration at 312 cm⁻¹ (84% Li and 16% Cl, by kinetic energy).", "A plate's most nearly longitudinal thickness vibration has a coupling k² of up to 8.3%, with the plate's normal along c. Along it, the static permittivity with the cell held is 4.7, and the stiffness against stretching is 39 GPa. A shear thickness vibration's k² is up to 12.6%, with the normal along any direction 33° from c. Its motion is along (x, y, z) = (0.86, 0.00, −0.52) if the normal lies between x and z, with an e of 0.24 C/m² in size and a stiffness at zero field of 9.8 GPa. The static permittivity along that normal is 4.6.", "In a film that its substrate holds in the plane, the transverse coefficient e₃₁,f, which is the charge on its faces for a stretch in the plane, is up to 0.36 C/m² in size, with the film's normal along c. With that normal, e₃₁,f is −0.36 C/m² for any stretch in the plane. Of the −0.36, +0.19 comes from the electrons with the atoms held, and −0.55 from the atoms' shifts, which follow the vibration at 312 cm⁻¹ (84% Li and 16% Cl, by kinetic energy). The harvesting figure e₃₁,f²/ε is up to 2.9 GPa, with the normal along c, where the film's relative permittivity is 5.1.", "In size, the largest longitudinal d is 18.3 pC/N, along c. The largest voltage coefficient g of a plate with electrodes on its faces, which is d over the free crystal's permittivity, both along its normal, is 356 mV m/N, along c. The largest shear coefficient of any cut is 24.0 pC/N in size, with the field along any direction 32° from c, and the shear in a plane that contains the field. The hydrostatic coefficient, which is the polarisation that an equal pressure on all sides gives, is 0.8 pC/N in size. For a field along the polar axis, in whichever sense gives the larger result, the least of the three principal strain coefficients is −8.8 pC/N."]}, "run_times": {"this_property": ["r²SCAN DFPT Γ-point phonons, permittivity and Born charges with their ground state (4 atoms, 144 k-points, further k-points of its own for the field's response): 12 s on 4 vCPUs (Intel Xeon 6975P-C).", "r²SCAN single point with Berry-phase polarisation, 5 runs (4 atoms, 196 k-points): 4 to 6 s each on 4 vCPUs (Intel Xeon), summing to 27 s.", "Together these used 2.6 vCPU-minutes."]}}